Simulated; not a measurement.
{"formula": "Sr2Cr3As2O2", "space_group": "I4/mmm", "property": "dilute substitutional solute", "of": {"solute": "Pd"}, "method": {"name": "r²SCAN supercell, relaxed in a fixed cell and corrected for its strain", "program": "dft", "known_error": "In pure non-magnetic metals, plain r²SCAN missed 22 measured heats of solution by 0.13 eV on average and up to 0.5, 32 changes of volume by 0.6 Å³ and up to 3.8, with transition metals' the worst, and 18 bindings with a vacancy by 0.07 eV and up to 0.2, and all three heats at saturation were 0.3 to 0.7 eV too high; no compound was checked; no magnet was checked in this functional."}, "notes": ["An element's sites are numbered in the order in which the structure lists them.", "The remaining notes are on the crystal's structure and ground state.", "r²SCAN can give a metal moments that are too large, or that the real one lacks, and can choose the wrong order.", "r²SCAN's large moments on Cr made several metals' volumes over 5% too large in our tests."], "structure": {"cell": {"a": 4.043, "c": 18.728}, "sites": [["Sr", "4e", 0, 0, 0.4118], ["Cr", "2a", 0, 0, 0], ["Cr", "4d", 0, 0.5, 0.25], ["As", "4e", 0, 0, 0.1678], ["O", "4c", 0, 0.5, 0]], "relaxed_in": "r²SCAN", "starting_structure": "a calculated one from the Open Quantum Materials Database"}, "values": {"replaces": "Cr", "site": ["Cr", "4d", 0, 0.5, 0.25], "heat_of_solution_from_its_element_eV": -0.48, "chemical_potential_of_the_replaced_atom_for_that_heat_from_its_element_eV": -0.24, "heat_of_solution_at_saturation_eV": 0.18, "change_of_volume_Å3_per_solute_atom": -0.3}, "ground_state": {"method": "r²SCAN", "program": "dft", "energy_above_hull_meV_per_atom": 0, "magnetic_order": "antiferromagnetic"}, "notes_on_the_results": {"notes": ["One atom of Pd took the place of one of Cr or As or Sr or O in an antiferromagnetic supercell of 90 atoms that repeats every 9.0 Å, and the atoms were relaxed in the fixed cell. Each of six unlike sites was calculated.", "Its heat of solution on Cr2 is −0.48 eV, counted from fcc Pd (space group Fm-3m, ferromagnetic in r²SCAN, unlike the real metal; the moments lower that metal by about 10 meV per Pd atom), so dissolving it gives off heat. That is for the growth of the host that favours the solute most, with a chemical potential, counted from the element at 0 K, of −0.24 eV for Cr, in equilibrium with solid SrCr₂O₄ from the Materials Project, solid CrAs from the Materials Project and solid SrAs from the Materials Project. The heat would be 1.04 eV on As, 1.56 eV on Sr, 2.48 eV on Cr1, 2.66 eV on O and 2.67 eV on O, in the growth that favours each. So those differences needn't be site preferences. The Pd prefers the site of Cr2 to that of As by 2.02 eV where the host is grown poorest in Cr, the site of Cr2 to that of As by 1.28 eV where it is poorest in As, the site of Cr2 to that of As by 1.53 eV where it is poorest in Sr, and the site of Cr2 to that of As by 1.42 eV where it is poorest in O. At saturation the heat on Cr2 is 0.18 eV, with chemical potentials, counted from the elements at 0 K, of −0.42 eV for Pd and 0.00 eV for Cr, in equilibrium with solid SrCr₂O₄ from the Materials Project, solid CrAs from the Materials Project and solid SrPdAs from OQMD. That heat depends on how stable solid SrPdAs really is, for which only a predicted structure was used. The higher the heat at saturation, the less dissolves.", "With the Pd on Cr2, relaxing moves the nearest atoms: 4 As by 0.02 Å outwards; 4 Cr by 0.01 Å inwards. The Pd stays on the site, and as nearest neighbours has 4 As at 2.56 Å and 4 Cr at 2.85 Å. By the cell's stress and the host's bulk modulus, each atom of Pd would shrink the crystal by 0.3 Å³, or 2% of a mean atom's volume. The Pd itself has next to no moment. The cell has a net moment of 3.22 μB.", "On As the Pd would change the volume by +1.0 Å³, has next to no moment, and has 5 Cr at 2.63 to 2.89 Å. On Sr it would change the volume by −9.5 Å³, ends 1.19 Å off the site, has next to no moment, and has 4 Cr at 2.69 Å and 4 As at 2.80 Å. On Cr1 it would change the volume by +8.1 Å³, has a moment of 0.68 μB, and has 4 O at 2.15 Å. On O it would change the volume by +21.5 Å³, ends 1.86 Å off the site, has next to no moment, and has 2 As at 2.47 Å, 2 Sr at 2.58 Å and 3 Cr at 2.75 to 2.87 Å.", "No site between the atoms was calculated. Each cell was relaxed again after the Pd had been pushed 0.3 Å off its place, so that no symmetry could hold it. That lowered the cell's energy by 1.11 eV for the lone Pd on O and 1.14 eV for the lone Pd on O, and the results above are for those forms. A lower form may still have been missed. Zero-point motion and the entropy of vibrations are left out."]}, "run_times": {"this_property": ["Choice of a supercell: 1 s on 16 vCPUs (AMD EPYC).", "r²SCAN single point, 22 runs (spin-polarised): from 77 s (90 atoms, 12 k-points) to 12 min (90 atoms, 120 k-points) on 16 vCPUs (AMD EPYC), summing to 70 min.", "r²SCAN single point, 5 runs (90 atoms, 120 k-points, spin-polarised): 12 to 16 min each on 32 vCPUs (Intel Xeon), summing to 74 min.", "r²SCAN relaxation in a fixed cell, 20 runs (90 atoms, 12 k-points, spin-polarised): from 1.9 min (5 steps) to 10 min (15 steps) on 16 vCPUs, summing to 85 min.", "Together these used 81 vCPU-hours.", "Its runs, timed or not, include those on the perfect crystal, but not any shared ones behind its elements' energies and its competing phases."]}}